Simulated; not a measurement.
{"formula": "C11H10Cl2N2", "space_group": "Cc", "property": "relaxed structure and formation energy", "method": {"name": "r²SCAN+rVV10", "program": "dft", "known_error": "On molecular and organic crystals with hydrogen in our tests, none with a Hubbard U, it put 14 formation energies 0.1 eV per atom below their measured enthalpies, and made volumes 5% too small, on average. Its competing phases and elements may have used any of our builds. Put on one zero, their energies agreed within 0.13 meV per atom in nine of ten, but about one magnetic run in fifty ended in another state."}, "notes": ["The hull is built from a list of measured and predicted phases of these elements, in the same method. Most of those were relaxed by a learned potential and then loosely by DFT, which in a few left the potential's cell as it was.", "The formation energy leaves out zero-point energy, which matters with so much hydrogen, and in our tests those of compounds rich in N–H bonds lay 0.06 to 0.19 eV per atom below their measured enthalpies.", "The cohesive energy is relative to free atoms, and not to free molecules.", "An organic compound can lie far above the hull and still keep, since its bonds change only over high barriers.", "The groups are judged by their atoms' distances, and leave out bonds to metals.", "A label such as C1 counts that element's sites, in the structure's order.", "The formation energy is relative to graphite, H₂ molecules, N₂ molecules and Cl₂ molecules.", "Our list of phases has no other structure of this formula, so none was compared.", "In a crystal of molecules, the gap in r²SCAN+rVV10 was typically 35 to 45% narrower than by G₀W₀ in our tests."], "values": {"formation_energy_eV_per_atom": -0.085, "energy_above_hull_meV_per_atom": 280, "cohesive_energy_eV_per_atom": 4.9, "band_gap_eV": 3.05, "gap_is_direct": true, "least_direct_gap_eV": 3.05, "density_g_per_cm3": 1.55, "volume_Å3_per_atom": 10.35, "magnetic_order": "none", "covalent_groups_of_non_metals_per_formula_unit": {"C11H10Cl2N2": 1}, "dimensions_of_bonding": 0, "is_polar": true, "nearest_neighbours_Å": {"H–N": 1.02, "C–H": 1.08, "C–N": 1.32, "C–C": 1.37, "C–Cl": 1.74}, "neighbours": {"C1": "3 C (1 at 1.41, 1 at 1.42 and 1 at 1.44 Å)", "C2 and C9": "1 N at 1.35 to 1.36 Å and 2 C at 1.39 to 1.44 Å", "C3": "2 H at 1.09 and 1.10 Å (107° apart), 1 N at 1.45 Å and 1 C at 1.52 Å (N–C–C 114°)", "C4, C5, C8 and C10": "1 H at 1.08 to 1.09 Å and 2 C at 1.37 to 1.41 Å (C–C–C 119 to 121°)", "C6": "2 H at 1.09 Å (110° apart), 1 C at 1.52 Å and 1 Cl at 1.81 Å (C–C–Cl 111°)", "C7": "1 H at 1.08 Å, 1 N at 1.32 Å and 1 C at 1.39 Å (N–C–C 126°)", "C11": "2 C at 1.37 and 1.40 Å (122° apart) and 1 Cl at 1.74 Å", "H1, H2, H3, H4, H5, H6, H7, H9 and H10": "1 C at 1.08 to 1.10 Å", "H8": "1 N at 1.02 Å, facing 1 N at 2.04 Å (N–H···N 159°)", "N1": "1 H at 1.02 Å and 2 C at 1.35 and 1.45 Å (C–N–C 122°)", "N2": "2 C at 1.32 and 1.36 Å (116° apart)", "Cl1 and Cl2": "1 C at 1.74 to 1.81 Å"}, "lowest_mixture_of_other_formulas": [{"formula": "NH4Cl", "space_group": "P-43m", "share_of_atoms": 0.48, "formation_energy_eV_per_atom": -0.706, "structure_is_from": "the Materials Project"}, {"formula": "C", "share_of_atoms": 0.42}, {"formula": "CH4", "space_group": "I-43m", "share_of_atoms": 0.1, "formation_energy_eV_per_atom": -0.258, "structure_is_from": "the Materials Project"}], "energy_above_that_mixture_meV_per_atom": 280}, "structure": {"cell": {"a": 4.568, "b": 17.454, "c": 13.205, "beta": 100.6}, "sites": [["C", "4a", 0, 0.0024, 0], ["C", "4a", 0.0147, 0.0206, 0.8959], ["C", "4a", 0.0791, 0.3638, 0.1388], ["C", "4a", 0.1492, 0.4037, 0.9323], ["C", "4a", 0.1814, 0.0434, 0.0798], ["C", "4a", 0.1913, 0.2831, 0.1275], ["C", "4a", 0.1792, 0.4277, 0.834], ["C", "4a", 0.2058, 0.0797, 0.8756], ["C", "4a", 0.3034, 0.4418, 0.0187], ["C", "4a", 0.3682, 0.1005, 0.0585], ["C", "4a", 0.3749, 0.1186, 0.9556], ["H", "4a", 0.0209, 0.2414, 0.1363], ["H", "4a", -0.0031, 0.3573, 0.9386], ["H", "4a", 0.0486, 0.3723, 0.2179], ["H", "4a", 0.0487, 0.3982, 0.7687], ["H", "4a", 0.1772, 0.0298, 0.1597], ["H", "4a", 0.2101, 0.0941, 0.7963], ["H", "4a", 0.2642, 0.274, 0.0544], ["H", "4a", 0.3342, 0.4627, 0.1741], ["H", "4a", 0.3586, 0.1314, 0.5892], ["H", "4a", 0.5103, 0.1317, 0.1192], ["N", "4a", 0.2779, 0.4233, 0.1163], ["N", "4a", 0.3517, 0.4841, 0.8129], ["Cl", "4a", 0.103, 0.3068, 0.4297], ["Cl", "4a", 0.51, 0.2618, 0.2263]], "relaxed_in": "r²SCAN+rVV10", "before_relaxation": {"source": "a measured one from the Crystallography Open Database", "space_group": "Cc", "cell": {"a": 4.644, "b": 17.67, "c": 13.313, "beta": 100.02}, "sites": [["C", "4a", 0, 0.0023, 0], ["C", "4a", 0.02, 0.0206, 0.8976], ["C", "4a", 0.0822, 0.3652, 0.1379], ["C", "4a", 0.1576, 0.4048, 0.9331], ["C", "4a", 0.175, 0.0437, 0.0793], ["C", "4a", 0.1898, 0.285, 0.1274], ["C", "4a", 0.1929, 0.4283, 0.8359], ["C", "4a", 0.2073, 0.0791, 0.8773], ["C", "4a", 0.3085, 0.4424, 0.0187], ["C", "4a", 0.3565, 0.1002, 0.0581], ["C", "4a", 0.371, 0.1178, 0.9569], ["H", "4a", 0.0295, 0.249, 0.1322], ["H", "4a", 0.032, 0.3636, 0.941], ["H", "4a", 0.0468, 0.3725, 0.2085], ["H", "4a", 0.0846, 0.4017, 0.7797], ["H", "4a", 0.166, 0.032, 0.1483], ["H", "4a", 0.2206, 0.0918, 0.8089], ["H", "4a", 0.2461, 0.2788, 0.0595], ["H", "4a", 0.3431, 0.455, 0.166], ["H", "4a", 0.3929, 0.1283, 0.5914], ["H", "4a", 0.4725, 0.1273, 0.1121], ["N", "4a", 0.2823, 0.4234, 0.1156], ["N", "4a", 0.3625, 0.484, 0.8144], ["Cl", "4a", 0.0969, 0.3087, 0.4312], ["Cl", "4a", 0.4979, 0.2637, 0.2247]]}}, "measured": ["Measured at 120 K: a = 4.644 Å, b = 17.670 Å, c = 13.313 Å and β = 100.02° (Kaiser et al., CrystEngComm, 2009; COD 7200869). The relaxed volume is 3.8% smaller. In the measured cell, the relaxed fractional coordinates put every atom but H within 0.07 Å of its measured place, and every H within 0.21 Å. A measured place of H is often rough, above all where it was found with X-rays, which hardly see H and put it too near the atom that it is bonded to."], "notes_on_the_results": {"notes": ["DFT reaches this structure both by itself and after a learned potential has taken the relaxation's first steps. No distortion of lower symmetry was looked for, except any that an order of spins or orbitals brings, so the crystal may be unstable against one.", "The strongest bonds, judged by their lengths, form separate C₁₁H₁₀N₂Cl₂ groups, and the shortest contact between those is H–H at 2.02 Å. Between atoms other than H it is N–N at 3.02 Å.", "No moments survive from a start with parallel spins.", "The band gap is direct, at Γ. The conduction bands are as low at a point near k = (0.44, 0.94, 0.24), to within 0.01 eV. Here k is in the reciprocal axes of the conventional cell."]}, "run_times": {"relaxation_and_ground_state": ["The learned potential PET-MAD, first guess at the structure, which DFT may not use (50 atoms): 41 s on 4 vCPUs (AMD EPYC).", "r²SCAN+rVV10 single point, 2 runs (50 atoms, 20 k-points, spin-polarised): 18 s each on 16 vCPUs (AMD EPYC).", "r²SCAN+rVV10 relaxation, 4 runs (50 atoms): from 12 s (20 k-points, 2 steps) to 37 s (20 k-points, 13 steps) on 16 vCPUs (AMD EPYC), summing to 1.7 min.", "r²SCAN+rVV10 single point with band energies, 2 runs (50 atoms, 20 k-points): 15 s (bands at 23 k-points) and 30 s (bands at 60 k-points) on 16 vCPUs (AMD EPYC).", "Together these used 52 vCPU-minutes."]}}